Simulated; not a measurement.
{"formula": "Rb4U3O8(AsO4)2", "space_group": "P2_1/m", "property": "Bader charges", "method": {"name": "r²SCAN, with Bader's analysis of the density", "program": "our DFT code", "known_error": "In our tests on over 100 crystals, our DFT code's and VASP's mean charges of an element differed by 0.01 e in the median, and by about 0.3 e at most, in perchlorates, where our DFT code's match a calculation with all the electrons."}, "notes": ["Sites are numbered by element in the order of the structure's list, and are given only where an element's atoms differ by 0.05 e or more.", "A Bader charge is not an oxidation state: in a salt it's usually smaller, and in an alloy it also counts how the atoms share the space.", "Our own script averages the atoms' charges, and gives any maximum of the density on a bond between two like atoms of a non-metal or metalloid to those atoms.", "The values leave out spin–orbit coupling.", "The remaining notes are on the crystal's structure and ground state.", "Where empty 5f levels set the gap, that in r²SCAN can be far narrower than a hybrid functional's, and we haven't tested it against measurement.", "With spin–orbit coupling a gap in r²SCAN is usually too narrow, so it needn't be nearer the real one than the gap without."], "caution": "The crystal's structure or ground state is in some doubt; see the notes after the results.", "values": {"mean_charges_e": {"Rb": 0.89, "U": 3.06, "As": 2.8, "O": -1.15}, "charges_of_unlike_sites_e": {"O1": -1.01, "O2": -1.14, "O3": -1.15, "O4": -1.0, "O5": -1.02, "O6": -1.25, "O7": -1.0, "O8": -1.27, "O9": -1.23, "O10": -1.26}, "mean_basin_volumes_Å3": {"Rb": 26.7, "U": 14.3, "As": 8.0, "O": 16.3}}, "structure": {"cell": {"a": 7.009, "b": 17.482, "c": 7.098, "beta": 90.86}, "sites": [["Rb", "2a", 0, 0, 0], ["Rb", "2e", 0.0524, 0.25, 0.9593], ["Rb", "4f", 0.1037, 0.1174, 0.4628], ["U", "2e", 0.579, 0.25, 0.284], ["U", "4f", 0.4232, 0.6433, 0.2173], ["As", "4f", 0.4003, 0.5541, 0.7134], ["O", "2e", 0.3196, 0.25, 0.2619], ["O", "2e", 0.5706, 0.25, 0.5994], ["O", "2e", 0.5997, 0.25, 0.9649], ["O", "2e", 0.8384, 0.25, 0.3083], ["O", "4f", 0.1635, 0.637, 0.2392], ["O", "4f", 0.1913, 0.516, 0.6591], ["O", "4f", 0.3185, 0.1438, 0.81], ["O", "4f", 0.3742, 0.6182, 0.8932], ["O", "4f", 0.4216, 0.5081, 0.2359], ["O", "4f", 0.477, 0.6196, 0.5515]], "relaxed_in": "r²SCAN", "starting_structure": "a measured one from the Crystallography Open Database"}, "ground_state": {"method": "r²SCAN", "program": "our DFT code", "energy_above_hull_meV_per_atom": 0, "magnetic_order": "none"}, "notes_on_the_results": {"notes": ["The remaining notes are on the crystal's structure and ground state.", "The ground state's band edges weren't searched for again with spin–orbit coupling, so its gap with that may be too wide."]}, "run_times": {"this_property": ["Our DFT code, r²SCAN single point with Bader charges (50 atoms, 60 k-points): 54 s on 16 vCPUs (AMD EPYC)."]}}